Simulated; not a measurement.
{"formula": "YAuGa4", "space_group": "Cmcm", "property": "Bader charges", "method": {"name": "r²SCAN, with Bader's analysis of the density", "program": "our DFT code", "known_error": "In our tests on over 100 crystals, our DFT code's and VASP's mean charges of an element differed by 0.01 e in the median, and by about 0.3 e at most, in perchlorates, where our DFT code's match a calculation with all the electrons."}, "notes": ["Sites are numbered by element in the order of the structure's list, and are given only where an element's atoms differ by 0.05 e or more.", "A Bader charge is not an oxidation state: in a salt it's usually smaller, and in an alloy it also counts how the atoms share the space.", "Our own script averages the atoms' charges, and gives any maximum of the density on a bond between two like atoms of a non-metal or metalloid to those atoms.", "Electrons between the atoms, as in an electride, count as an atom's unless the density has a maximum there.", "The values leave out spin–orbit coupling."], "values": {"mean_charges_e": {"Y": 1.64, "Au": -1.3, "Ga": -0.08}, "charges_of_unlike_sites_e": {"Ga1": -0.34, "Ga2": -0.15, "Ga3": 0.08}, "mean_basin_volumes_Å3": {"Y": 16.4, "Au": 23.8, "Ga": 18.3}}, "structure": {"cell": {"a": 4.214, "b": 15.738, "c": 6.83}, "sites": [["Y", "4c", 0, 0.3836, 0.25], ["Au", "4c", 0, 0.7244, 0.25], ["Ga", "4a", 0, 0, 0], ["Ga", "4c", 0, 0.5625, 0.25], ["Ga", "8f", 0, 0.1716, 0.0476]], "relaxed_in": "r²SCAN", "starting_structure": "a calculated one from the Alexandria database"}, "ground_state": {"method": "r²SCAN", "program": "our DFT code", "energy_above_hull_meV_per_atom": 78, "magnetic_order": "none"}, "run_times": {"this_property": ["Our DFT code, r²SCAN single point with Bader charges (12 atoms, 384 k-points): 63 s on 4 vCPUs (Intel Xeon)."]}}